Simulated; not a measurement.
{"formula": "Fe6GeB2", "space_group": "Immm", "property": "electric field gradients and quadrupole couplings", "method": {"name": "r²SCAN", "program": "dft", "known_error": "In our tests on 74 crystals, none a known magnet or with a U, 83 quadrupole couplings lay typically 10% from the measured ones, but small ones can be far off, and in four salts with nearly degenerate d orbitals Fe's Mössbauer splittings were mostly 1.6 to 3 times too large."}, "notes": ["The gradients are for atoms at rest. Vzz is the tensor's principal value of largest size. A coupling is the size of eQVzz/h, for the isotope's tabulated quadrupole moment Q (Stone, IAEA, INDC(NDS)-0833, 2021). A site's number counts its element's sites in the structure's order.", "The gradients are those of the magnetic state, whose order, uneven filling of the orbitals or slight distortion can give a site a gradient or an asymmetry that the structure's symmetry forbids. Where it makes a site's atoms differ, the largest is given. An NQR line leaves out the hyperfine field of that order, which would split it.", "The remaining notes are on the crystal's structure and ground state.", "r²SCAN puts the magnetic metals Cr, Fe and Co too low in energy beside many of their compounds, so one that has been made can seem unstable, most of all where that element is among its competing phases.", "r²SCAN can give a metal moments that are too large, or that the real one lacks, and can choose the wrong order."], "caution": "Some of these results are doubtful; see the notes after them.", "values": {"sites": {"Fe1": {"Vzz_1e21_V_per_m2": -2.31, "asymmetry": 0.86}, "Fe2": {"Vzz_1e21_V_per_m2": 4.02, "asymmetry": 0.48}, "Fe3": {"Vzz_1e21_V_per_m2": 2.92, "asymmetry": 0.78}, "Ge1": {"Vzz_1e21_V_per_m2": -7.37, "asymmetry": 0.21, "isotope": "73Ge", "quadrupole_coupling_size_MHz": 34.9, "highest_NQR_line_MHz": 5.8}, "Ge2": {"Vzz_1e21_V_per_m2": 4.4, "asymmetry": 0.12, "isotope": "73Ge", "quadrupole_coupling_size_MHz": 20.9, "highest_NQR_line_MHz": 3.47}, "B1": {"Vzz_1e21_V_per_m2": 0.62, "asymmetry": 0.29, "Vzz_axis": "along b (towards a neighbouring B)", "isotope": "11B", "quadrupole_coupling_size_MHz": 0.613, "highest_NQR_line_MHz": 0.311}, "B2": {"Vzz_1e21_V_per_m2": -0.41, "asymmetry": 0.06, "Vzz_axis": "along c (towards a neighbouring B)", "isotope": "11B", "quadrupole_coupling_size_MHz": 0.398, "highest_NQR_line_MHz": 0.199}}}, "structure": {"cell": {"a": 6.674, "b": 7.153, "c": 7.827}, "sites": [["Fe", "8l", 0, 0.2203, 0.2468], ["Fe", "8m", 0.3001, 0, 0.3198], ["Fe", "8n", 0.289, 0.1982, 0], ["Ge", "2a", 0, 0, 0], ["Ge", "2c", 0.5, 0.5, 0], ["B", "4g", 0, 0.3685, 0], ["B", "4j", 0.5, 0, 0.1124]], "relaxed_in": "r²SCAN", "starting_structure": "a calculated one from the Alexandria database"}, "ground_state": {"method": "r²SCAN", "program": "dft", "energy_above_hull_meV_per_atom": 90, "magnetic_order": "ferromagnetic"}, "notes_on_the_results": {"notes": ["By Löwdin's projections, B1's p orbital along the axis of Vzz holds 0.85 electrons, and the two across it 1.03 each on average; B2's p orbital along the axis of Vzz holds 0.97 electrons, and the two across it 0.99 each on average. These counts move charge from anions to cations, so they compare only between sites with like neighbours, and to about 0.03 electron. In our tests an imbalance of under 0.2 electron followed the gradient poorly.", "At Fe1, Fe2, Fe3, Ge1 and Ge2, a coarser mesh of k-points may change the gradient by up to a quarter, or by 0.04 × 10²¹ V/m² where it is small.", "Where the asymmetry is near 1, Vzz's sign and axis say little."]}, "run_times": {"this_property": ["r²SCAN single point with electric field gradients, 2 runs (18 atoms, spin-polarised): 54 s (500 k-points) and 1.9 min (10×10×10 k-mesh) on 16 vCPUs (AMD EPYC).", "r²SCAN single point (18 atoms, 500 k-points, spin-polarised): 83 s on 16 vCPUs (AMD EPYC).", "Together these used 66 vCPU-minutes."]}}